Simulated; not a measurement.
{"film": "amorphous In–Ga–Zn oxide (In:Ga:Zn = 2:3:1)", "defect": "an oxygen vacancy", "method": "Plane-wave PAW DFT in VASP 6.6.1, with the potentials In_d, Ga_d_GW, Zn, O and H, at 450 eV, in a periodic amorphous cell of about 72 metal atoms, made self-consistent at the one k-point (¼, ¼, ¼). Each run begins with a rough one in PBEsol, which in a charged cell gives a BRMIX warning, as it starts from neutral atoms. Every run is a single point at a structure that r²SCAN relaxed in our DFT code, in a cell that a learned potential had quenched. A defect's structure is a minimum from a search about one site. It needn't be the lowest there, nor its charge the stable one. The cell has one defect for about 100 O, and a uniform background cancels any charge. Its O are matched to the perfect film's by the least movement, which also names any vacant site, and a distance from the defect is from the nearest of that site and its H. r²SCAN and LAK are meta-GGAs, and HSE06 is a screened hybrid. A quadrupole coupling, as NMR sees it, is C_Q = eQV_zz/h, where V_zz is the largest principal value in size of the electric field gradient at the nucleus, with the atoms at rest and no spin. η is that tensor's asymmetry, from 0 to 1, and near 1 the sign of C_Q means little. Q is 2.85783 for ²H, −25.58 for ¹⁷O, 772 for ¹¹⁵In, 107 for ⁷¹Ga and 122 for ⁶⁷Zn, in mb (Pyykkö, Mol. Phys. 116, 1328, 2018), the last good to 8%. The cores are frozen, so their polarisation is left out. The atoms described are any H, any hydroxyl's O, the nearest metal to any H on metal and, where electrons are trapped, the nearby metal or pair of metals whose spheres gain most s electrons in r²SCAN. Beside an H, those must also match the metals that hold the electrons in our DFT code. If that leaves no O or no metal, the most changed one is added, which is that within 4 Å whose 1s level the defect moves most, up or down. In, Ga and Zn count as bonded to O within 2.65, 2.35 and 2.5 Å, and to H within 2.45, 2.2 and 2.25, and H to O within 1.3.", "film's_making": "The film is modelled by 8 cubic, periodic and stoichiometric cells of 174 atoms, with no surface and no hydrogen of their own. A learned potential cooled each from a melt, at 10 K/ps from 1,900 to 700 K, at no pressure. r²SCAN relaxed the cells to zero pressure, though a cube keeps a shear stress of about 1 GPa, and aged them: it put a vacancy (neutral, and +2) or a proton at each O, or a hydride beside each metal atom, relaxed, undid that and relaxed again, and kept any form that was over 0.04 eV lower with no O–O or metal–metal bond. A wider search can still find lower ones. A sputtered or ALD film isn't made so, and its structure may differ.", "known_errors": "Against PySCF's r²SCAN with all electrons in 11 small molecules, the gradients at In, Ga and Zn were on average 10 to 12% too small with the usual potentials, and 2 to 4% with semicore ones, which free the next s and p shells. With either they were about 4% too small at O, and 3% too large at H. In four cells of amorphous InGaZnO₄, semicore potentials raised In's by 10%, Ga's by 9% and Zn's by 4%. No value here is corrected for that. In five defects' cells with the usual potentials, a cutoff of 600 eV or four k-points moved an element's in r²SCAN by under 1% on average. No larger cell was tried, and no second code has repeated a film.", "lab_check": "Against seven measured couplings of Zn, Ga and O in crystalline oxides and hydroxides, r²SCAN's median miss was 20%, which misses our bar of 15%, LAK's 20% and HSE06's 18%. r²SCAN's were 20 to 26% too small at three Ga, 43% at the one Zn, and up to 17% too large at three O. With semicore potentials, which we tried afterwards, its median miss was 18%. We found none at In or H, or in a film.", "series": "Quadrupole couplings: oxygen vacancies in amorphous In–Ga–Zn oxide (In:Ga:Zn = 2:3:1)", "cell": {"name": "cell 3, site 137", "atoms_with_no_defect": "In24 Ga36 Zn12 O102", "side_Å": 12.95, "film's_density_g/cm³": 5.81}, "charge": "+2", "metals_about_the_vacant_site_in_the_perfect_film": "In2Ga", "atoms_within_4_Å_of_the_defect_or_described_below,_by_their_numbers_in_this_cell,_xyz_in_Å": "the vacant site: 0.00 0.00 0.00; In 2: 0.62 -1.71 1.00; O 122: -1.36 1.57 -0.97; In 11: 1.78 0.57 -1.43; O 134: 2.05 -1.18 -0.42; O 166: 1.33 -0.05 2.31; O 114: -0.51 -2.56 -0.59; Ga 36: -2.38 1.35 0.56; O 171: -1.00 -1.32 2.38; O 109: -1.35 1.56 2.06; Ga 50: -0.29 0.41 3.05; O 113: 1.46 2.54 -1.12; O 132: 0.33 0.19 -3.16; O 170: -2.84 -0.70 -1.40; Zn 65: -0.30 3.17 -0.76; Ga 33: -2.35 -2.36 -0.73; In 14: -2.20 0.80 -2.78; O 104: -3.69 0.11 1.10", "about_this_form": ["A wider search in r²SCAN has since found a lower form at this site and charge.", "The film doesn't go back once this defect is undone, so its changes include a lasting rearrangement."], "nuclei": [{"nucleus": "¹⁷O of atom 170", "is": "the most changed O within 4 Å", "neighbours_(and_how_many_O_each_metal_has)": "Ga at 1.86 Å (4 O), In at 2.13 Å (5 O), In at 2.14 Å (6 O)", "from_the_defect_Å": 3.25, "in_the_perfect_film": "Ga at 1.96 Å (4 O), Ga at 2.02 Å (5 O), In at 2.19 Å (6 O), In at 2.35 Å (6 O)", "moved_from_there_Å": 0.37, "in_the_perfect_film_in_r²SCAN": {"C_Q_MHz": -3.8, "η": 0.25}, "C_Q_MHz": {"r²SCAN": 5.19, "LAK": 4.87, "HSE06": 5.41}, "η": {"r²SCAN": 0.76, "LAK": 0.77, "HSE06": 0.75}}, {"nucleus": "¹¹⁵In of atom 2", "is": "the most changed metal within 4 Å", "neighbours": "O at 2.08, 2.08, 2.12, 2.16 and 2.23 Å; nearest metal Ga at 3.08 Å", "from_the_defect_Å": 2.07, "in_the_perfect_film": "O at 2.07, 2.09, 2.15, 2.19, 2.26 and 2.40 Å; nearest metal Ga at 3.14 Å", "moved_from_there_Å": 0.03, "in_the_perfect_film_in_r²SCAN": {"C_Q_MHz": -254, "η": 0.16}, "C_Q_MHz": {"r²SCAN": 201, "LAK": 197, "HSE06": 211}, "η": {"r²SCAN": 0.93, "LAK": 0.94, "HSE06": 0.93}}], "other_atoms_within_4_Å": {"columns": "the atom (and its neighbours), its distance from the defect in Å, C_Q in MHz in the perfect film in r²SCAN, the same here in r²SCAN, LAK and HSE06, and η here in r²SCAN", "rows": ["O 122 (InGaZn, was InGaZn2) 2.30 2.32 4.55 4.18 4.81 0.52", "In 11 (4 O, was 5 O) 2.35 520 -386 -380 -414 0.69", "O 134 (In2Zn) 2.40 2.84 5.32 4.92 5.58 0.53", "O 166 (InGa2) 2.66 4.95 4.83 4.46 5.04 0.44", "O 114 (InGa2) 2.68 5.76 6.54 6.12 6.77 0.12", "Ga 36 (4 O, was 5 O) 2.79 -12.1 17.7 17.7 18.2 0.23", "O 171 (InGa2, was InGa3) 2.90 3.25 -3.36 -3.32 -3.40 0.65", "O 109 (Ga3, was InGa3) 2.92 3.01 4.42 4.11 4.61 0.55", "Ga 50 (5 O) 3.09 17.0 9.9 10.1 10.3 0.65", "O 113 (InZn2) 3.14 4.60 -5.22 -4.86 -5.46 0.91", "O 132 (In2Ga2) 3.19 -2.90 4.06 3.83 4.23 0.68", "Zn 65 (4 O) 3.27 -23.4 22.5 22.9 23.2 0.35", "Ga 33 (4 O) 3.40 -23.9 16.0 16.0 16.4 0.77", "In 14 (6 O) 3.63 311 316 314 332 0.70", "O 104 (InGa2, was In2Ga2) 3.85 3.01 4.94 4.69 5.11 0.66"]}, "run_times": ["r²SCAN ground state, with core levels and field gradients, in VASP, 2 runs (173 to 174 atoms): 465 to 784 s each on 16 vCPUs (AMD EPYC).", "LAK ground state, with core levels and field gradients, in VASP (173 atoms): 572 s on 16 vCPUs (Intel Xeon).", "HSE06 ground state, with core levels and field gradients, in VASP (173 atoms): 4,960 s on 16 vCPUs (Intel Xeon)."]}